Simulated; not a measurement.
{"series": "on several surfaces: first Zr(NEtMe)₄ binds at X–H and loses NEtMe as HNEtMe; and in this step the grafted group loses NEtMe as HNEtMe to another X–H", "what_changes": "the surface", "about": "These values are gathered from the members' own records, and the series may have further members that aren't given here. A pair of members is compared in the methods that have both. The methods disagree on it if two put it in opposite orders, each by more than any stated margin, and it's otherwise too close to tell if one is within that margin. Signs are counted likewise. A percentage is null where the mean size is within the margin. Agreement between methods doesn't show that they're right.", "quantities": [{"quantity": "the barrier from the lowest earlier minimum on the surface to the saddle, in eV", "methods_and_checks": ["Plane-wave PAW DFT on slabs in the DFT code, with no zero-point terms. A learned potential proposed the structures, r²SCAN+rVV10 converged them, and any other method is a single point on those. This sort of step missed our check against measurements. Against 4 measured apparent activation energies, of silanes with silica's OH and of water with Al–CH₃, with zero-point terms added, r²SCAN+rVV10 was off by 0.27 eV on average (31% of their mean size), and too low in 2. On the same structures the error was 0.26 eV (30%) in HSE06-D3(BJ), 0.28 eV (33%) in rev-vdW-DF2, 0.48 eV (56%) in RPBE. Of 5 differences over 0.3 eV between those cases, r²SCAN+rVV10 had the right sign in 3, and was off by 0.45 eV (55%) on average. One reference was measured in supercritical CO₂, and one is our slope through two measured rates. No barrier of a metal precursor, or on a nitride, was checked. As a rough test of energies, one molecule's ligand exchanges in r²SCAN+rVV10 released this share of a whole cycle's measured heat, which includes the film's condensation: 72% for Al₂O₃. RPBE has no dispersion term, so can put a state that dispersion binds, as it does a large adsorbed molecule, far too high. The methods' agreement is therefore also counted without it."], "members": [{"member": "amorphous InGaZnO₄ with 6.9 OH per nm²", "note": "Only a later part of the step has a saddle."}, {"member": "amorphous SiO₂ with 4.1 OH per nm²", "note": "Its own record lists a doubt. Its step draws two distant sites together, and its energies may be far lower at a closer pair. Its first exchange was kept to paired silanols, and so may be at another site than that exchange's own record has. It lies at whichever site of one amorphous patch its own search chose, so a difference from another member can be that of their sites.", "r²SCAN+rVV10": 0.2, "HSE06-D3(BJ)": 0.21, "rev-vdW-DF2": 0.18, "RPBE": 0.27, "ωB97M-V": 0.29}, {"member": "amorphous Ta₂O₅ with 4.7 OH per nm²", "note": "No saddle was found, and the barrier is unknown."}, {"member": "hydroxylated hexagonal La₂O₃(0001), with 10.0 OH per nm²", "r²SCAN+rVV10": 0.24, "HSE06-D3(BJ)": 0.26, "rev-vdW-DF2": 0.28, "RPBE": 0.47, "ωB97M-V": 0.28}, {"member": "hydroxylated monoclinic ZrO₂(-111), with 4.5 bridging OH per nm²", "note": "Its own record lists a doubt. Its largest rise ends at a product far above its lowest.", "r²SCAN+rVV10": 1.16, "HSE06-D3(BJ)": 1.23, "rev-vdW-DF2": 1.03, "RPBE": 0.62, "ωB97M-V": 1.36}], "agreement": {"margin": 0.03, "all methods but RPBE": {"on_each_member's_sign": {"agree": 3, "disagree": 0}, "on_each_pair's_order": {"agree": 2, "disagree": 0, "too_close_to_tell": 1}}, "all methods": {"on_each_member's_sign": {"agree": 3, "disagree": 0}, "on_each_pair's_order": {"agree": 2, "disagree": 0, "too_close_to_tell": 1}}, "HSE06-D3(BJ) against r²SCAN+rVV10": {"on_each_member's_sign": {"agree": 3, "disagree": 0}, "on_each_pair's_order": {"agree": 3, "disagree": 0}, "mean_difference": 0.0333, "mean_absolute_difference_as_percent_of_the_mean_size": 6.3, "mean_absolute_difference_in_changes_between_members_as_percent_of_their_mean_size": 6.3}, "rev-vdW-DF2 against r²SCAN+rVV10": {"on_each_member's_sign": {"agree": 3, "disagree": 0}, "on_each_pair's_order": {"agree": 3, "disagree": 0}, "mean_difference": -0.0367, "mean_absolute_difference_as_percent_of_the_mean_size": 11.9, "mean_absolute_difference_in_changes_between_members_as_percent_of_their_mean_size": 17.7}, "ωB97M-V against r²SCAN+rVV10": {"on_each_member's_sign": {"agree": 3, "disagree": 0}, "on_each_pair's_order": {"agree": 2, "disagree": 0, "too_close_to_tell": 1}, "mean_difference": 0.11, "mean_absolute_difference_as_percent_of_the_mean_size": 20.6, "mean_absolute_difference_in_changes_between_members_as_percent_of_their_mean_size": 16.7}, "RPBE against r²SCAN+rVV10": {"on_each_member's_sign": {"agree": 3, "disagree": 0}, "on_each_pair's_order": {"agree": 3, "disagree": 0}, "mean_difference": -0.08, "mean_absolute_difference_as_percent_of_the_mean_size": 52.5, "mean_absolute_difference_in_changes_between_members_as_percent_of_their_mean_size": 80.2}}}, {"quantity": "the largest rise on the whole way from the reactants to the products, any desorption included, in eV", "methods_and_checks": ["Plane-wave PAW DFT on slabs in the DFT code, with no zero-point terms. A learned potential proposed the structures, r²SCAN+rVV10 converged them, and any other method is a single point on those. This sort of step missed our check against measurements. Against 4 measured apparent activation energies, of silanes with silica's OH and of water with Al–CH₃, with zero-point terms added, r²SCAN+rVV10 was off by 0.27 eV on average (31% of their mean size), and too low in 2. On the same structures the error was 0.26 eV (30%) in HSE06-D3(BJ), 0.28 eV (33%) in rev-vdW-DF2, 0.48 eV (56%) in RPBE. Of 5 differences over 0.3 eV between those cases, r²SCAN+rVV10 had the right sign in 3, and was off by 0.45 eV (55%) on average. One reference was measured in supercritical CO₂, and one is our slope through two measured rates. No barrier of a metal precursor, or on a nitride, was checked. As a rough test of energies, one molecule's ligand exchanges in r²SCAN+rVV10 released this share of a whole cycle's measured heat, which includes the film's condensation: 72% for Al₂O₃. RPBE has no dispersion term, so can put a state that dispersion binds, as it does a large adsorbed molecule, far too high. The methods' agreement is therefore also counted without it."], "members": [{"member": "amorphous InGaZnO₄ with 6.9 OH per nm²", "note": "Only a later part of the step has a saddle."}, {"member": "amorphous SiO₂ with 4.1 OH per nm²", "note": "Its own record lists a doubt. Its step draws two distant sites together, and its energies may be far lower at a closer pair. Its first exchange was kept to paired silanols, and so may be at another site than that exchange's own record has. It lies at whichever site of one amorphous patch its own search chose, so a difference from another member can be that of their sites.", "r²SCAN+rVV10": 0.72, "HSE06-D3(BJ)": 0.61, "rev-vdW-DF2": 0.6, "RPBE": 0.27, "ωB97M-V": 0.78}, {"member": "amorphous Ta₂O₅ with 4.7 OH per nm²", "note": "No saddle was found, and the barrier is unknown."}, {"member": "hydroxylated hexagonal La₂O₃(0001), with 10.0 OH per nm²", "r²SCAN+rVV10": 0.85, "HSE06-D3(BJ)": 0.82, "rev-vdW-DF2": 0.68, "RPBE": 0.47, "ωB97M-V": 0.95}, {"member": "hydroxylated monoclinic ZrO₂(-111), with 4.5 bridging OH per nm²", "note": "Other bonds changed too, so its value isn't this step's."}], "agreement": {"margin": 0.03, "all methods but RPBE": {"on_each_member's_sign": {"agree": 2, "disagree": 0}, "on_each_pair's_order": {"agree": 1, "disagree": 0}}, "all methods": {"on_each_member's_sign": {"agree": 2, "disagree": 0}, "on_each_pair's_order": {"agree": 1, "disagree": 0}}, "HSE06-D3(BJ) against r²SCAN+rVV10": {"on_each_member's_sign": {"agree": 2, "disagree": 0}, "on_each_pair's_order": {"agree": 1, "disagree": 0}, "mean_difference": -0.07, "mean_absolute_difference_as_percent_of_the_mean_size": 8.9, "mean_absolute_difference_in_changes_between_members_as_percent_of_their_mean_size": 61.5}, "rev-vdW-DF2 against r²SCAN+rVV10": {"on_each_member's_sign": {"agree": 2, "disagree": 0}, "on_each_pair's_order": {"agree": 1, "disagree": 0}, "mean_difference": -0.145, "mean_absolute_difference_as_percent_of_the_mean_size": 18.5, "mean_absolute_difference_in_changes_between_members_as_percent_of_their_mean_size": 38.5}, "ωB97M-V against r²SCAN+rVV10": {"on_each_member's_sign": {"agree": 2, "disagree": 0}, "on_each_pair's_order": {"agree": 1, "disagree": 0}, "mean_difference": 0.08, "mean_absolute_difference_as_percent_of_the_mean_size": 10.2, "mean_absolute_difference_in_changes_between_members_as_percent_of_their_mean_size": 30.8}, "RPBE against r²SCAN+rVV10": {"on_each_member's_sign": {"agree": 2, "disagree": 0}, "on_each_pair's_order": {"agree": 1, "disagree": 0}, "mean_difference": -0.415, "mean_absolute_difference_as_percent_of_the_mean_size": 52.9, "mean_absolute_difference_in_changes_between_members_as_percent_of_their_mean_size": 53.8}}}, {"quantity": "the reaction energy, in eV", "methods_and_checks": ["Plane-wave PAW DFT on slabs in the DFT code, with no zero-point terms. A learned potential proposed the structures, r²SCAN+rVV10 converged them, and any other method is a single point on those. This sort of step missed our check against measurements. Against 4 measured apparent activation energies, of silanes with silica's OH and of water with Al–CH₃, with zero-point terms added, r²SCAN+rVV10 was off by 0.27 eV on average (31% of their mean size), and too low in 2. On the same structures the error was 0.26 eV (30%) in HSE06-D3(BJ), 0.28 eV (33%) in rev-vdW-DF2, 0.48 eV (56%) in RPBE. Of 5 differences over 0.3 eV between those cases, r²SCAN+rVV10 had the right sign in 3, and was off by 0.45 eV (55%) on average. One reference was measured in supercritical CO₂, and one is our slope through two measured rates. No barrier of a metal precursor, or on a nitride, was checked. As a rough test of energies, one molecule's ligand exchanges in r²SCAN+rVV10 released this share of a whole cycle's measured heat, which includes the film's condensation: 72% for Al₂O₃. RPBE has no dispersion term, so can put a state that dispersion binds, as it does a large adsorbed molecule, far too high. The methods' agreement is therefore also counted without it."], "members": [{"member": "amorphous InGaZnO₄ with 6.9 OH per nm²", "note": "Its own record lists a doubt. Its step draws two distant sites together, and its energies may be far lower at a closer pair. It lies at whichever site of one amorphous patch its own search chose, so a difference from another member can be that of their sites.", "r²SCAN+rVV10": 0.49, "HSE06-D3(BJ)": 0.37, "rev-vdW-DF2": 0.33, "RPBE": -0.96}, {"member": "amorphous SiO₂ with 4.1 OH per nm²", "note": "Its own record lists a doubt. Its step draws two distant sites together, and its energies may be far lower at a closer pair. In RPBE another of its products lies lower. Its first exchange was kept to paired silanols, and so may be at another site than that exchange's own record has. It lies at whichever site of one amorphous patch its own search chose, so a difference from another member can be that of their sites.", "r²SCAN+rVV10": -0.11, "HSE06-D3(BJ)": -0.14, "rev-vdW-DF2": -0.14, "RPBE": -0.76, "ωB97M-V": -0.15}, {"member": "amorphous Ta₂O₅ with 4.7 OH per nm²", "note": "Its own record lists a doubt. Its step draws two distant sites together, and its energies may be far lower at a closer pair. In RPBE another of its products lies lower. It lies at whichever site of one amorphous patch its own search chose, so a difference from another member can be that of their sites.", "r²SCAN+rVV10": -0.42, "HSE06-D3(BJ)": -0.43, "rev-vdW-DF2": -0.35, "RPBE": -0.6, "ωB97M-V": -0.56}, {"member": "hydroxylated hexagonal La₂O₃(0001), with 10.0 OH per nm²", "note": "In RPBE another of its products lies lower.", "r²SCAN+rVV10": 0.22, "HSE06-D3(BJ)": 0.26, "rev-vdW-DF2": 0.11, "RPBE": -0.89, "ωB97M-V": 0.28}, {"member": "hydroxylated monoclinic ZrO₂(-111), with 4.5 bridging OH per nm²", "note": "Its own record lists a doubt. Its largest rise ends at a product far above its lowest.", "r²SCAN+rVV10": 0.56, "HSE06-D3(BJ)": 0.64, "rev-vdW-DF2": 0.32, "RPBE": -1.3, "ωB97M-V": 0.64}], "agreement": {"margin": 0.03, "all methods but RPBE": {"on_each_member's_sign": {"agree": 5, "disagree": 0}, "on_each_pair's_order": {"agree": 9, "disagree": 0, "too_close_to_tell": 1}}, "all methods": {"on_each_member's_sign": {"agree": 2, "disagree": 3}, "on_each_pair's_order": {"agree": 0, "disagree": 10}}, "HSE06-D3(BJ) against r²SCAN+rVV10": {"on_each_member's_sign": {"agree": 5, "disagree": 0}, "on_each_pair's_order": {"agree": 10, "disagree": 0}, "mean_difference": -0.008, "mean_absolute_difference_as_percent_of_the_mean_size": 15.6, "mean_absolute_difference_in_changes_between_members_as_percent_of_their_mean_size": 18.4}, "rev-vdW-DF2 against r²SCAN+rVV10": {"on_each_member's_sign": {"agree": 5, "disagree": 0}, "on_each_pair's_order": {"agree": 9, "disagree": 0, "too_close_to_tell": 1}, "mean_difference": -0.094, "mean_absolute_difference_as_percent_of_the_mean_size": 33.9, "mean_absolute_difference_in_changes_between_members_as_percent_of_their_mean_size": 29.3}, "ωB97M-V against r²SCAN+rVV10": {"on_each_member's_sign": {"agree": 4, "disagree": 0}, "on_each_pair's_order": {"agree": 6, "disagree": 0}, "mean_difference": -0.01, "mean_absolute_difference_as_percent_of_the_mean_size": 24.4, "mean_absolute_difference_in_changes_between_members_as_percent_of_their_mean_size": 23.2}, "RPBE against r²SCAN+rVV10": {"on_each_member's_sign": {"agree": 2, "disagree": 3}, "on_each_pair's_order": {"agree": 0, "disagree": 10}, "mean_difference": -1.05, "mean_absolute_difference_as_percent_of_the_mean_size": 291.7, "mean_absolute_difference_in_changes_between_members_as_percent_of_their_mean_size": 162.5}}}]}